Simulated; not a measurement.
{"material": "amorphous Al₀.₆Si₀.₄O₁.₇ on monolayer MoTe₂", "family": "amorphous insulators on monolayer channels", "design": {"channel": "MoTe2", "host": "Al", "guest": "Si", "share": 0.4, "nitrogen": 0}, "what": "one periodic stack of amorphous Al₀.₆Si₀.₄O₁.₇ and monolayer MoTe₂, with two interfaces", "formula": "Al36Mo12H8O106Si24Te24", "method": "A stack is periodic, with one perfect trigonal prismatic sheet of 12 formula units between the two faces of a film of the insulator. The film was melted and quenched alone by the learned potential PET-MAD, with every mass set to 25 u, and four hydrogens on each face, which extra anions balance (two H₂O in an oxide). Restraints kept it within 21 Å, the anions apart, and each hydrogen on an anion near its face. That potential, with D3's dispersion, laid the sheet on the film and set the stack's height. Then r²SCAN+rVV10 relaxed its atoms for up to about eight steps at Γ, and r²SCAN at one other k-point lined up the sheet and the film's middle by the potentials at their atoms. The insulator's edges are medians over 6 cells of the glass alone, which PET-MAD quenched and r²SCAN relaxed. They are from PBE0 with 1/ε∞ of exact exchange, in one snapshot of PET-MAD's zero-point and 300 K vibrations. The sheet is cut from the 2H crystal, as r²SCAN+rVV10 relaxes that. Its edges are the free sheet's in HSE06, each moved as spin–orbit coupling moves r²SCAN's. The code is our DFT code, but for the crystal, the spin–orbit shifts and the glass's ε∞, which are VASP's.", "check_against_measurements": {"summary": "This method failed its check, against 20 barriers for holes by photoemission on MoS₂ and WS₂ of one or more layers. A change of insulator was 1.31 eV off (root mean square), where 0.5 was allowed and predicting no change gives 1.28. The values were 1.0 eV off, and the worst, one each of TiO₂ and ZnO, 2.5 eV. Three changes of channel on silica were 0.95 eV off, against 0.57. Six conduction edges by internal photoemission were from 0.4 eV too low to 1.4 eV too high. These figures are from before hydrogen was tethered to the anions in the melt. The channel's gap, which the barrier for electrons subtracts, is unchecked, as are the density, the permittivity and the bonds.", "properties": {}}, "caveats": ["The barriers rest on the dipoles of the film's faces, which the potential and the assumed amount of hydrogen set, and the standard errors leave that out. The potential feels no long-range field, and nothing keeps a film unpolarised. So a stack's barriers are for the film's middle, between faces whose own can differ by 2 eV. An insulator that is grown on a sheet may meet it quite differently, and its screening of the sheet's gap isn't included.", "A stack has a gap if r²SCAN gives it over 0.3 eV at its one k-point. The others are averaged in, and the mean is unsound if they are the majority.", "By our own rule, a cell is partly crystallised if its cations' strongest Bragg peak is over half a perfect crystal's. Glassy ones have 0.15 to 0.4 of it, and some lie between.", "The hybrid's gaps of these glasses can miss those of real films by about 2 eV either way. Silica's is 9.9 eV against a measured 8.9 (Afanas'ev and Stesmans, 2000).", "The quick quench leaves defects in some films, such as molecules of water, or silicon with under four anions."], "this_stack": {"electron_barrier_ev": 1.068, "hole_barrier_ev": 5.701, "r2scan_gap_at_one_k_point_ev": 1.512}, "mean_of_all_stacks": {"electron_barrier_ev": 1.752, "hole_barrier_ev": 5.015, "percent_with_a_gap": 100.0}, "partly_crystallised": false, "strongest_bragg_peak_of_the_cations": 0.169, "closest_pair_across_without_hydrogen": {"atoms": "Te–O", "angstrom": 3.17}, "hydrogens_on_no_anion": 0, "oxygens_with_two_or_more_hydrogens": 2, "silicons_with_under_four_anions": 0, "quench_ps": 14.4, "structure_from_learned_potential": {"lattice_angstrom": [[12.271, 0.0, 0.0], [-6.135, 10.627, 0.0], [0.0, 0.0, 26.648]], "sites_fractional": [["Mo", 0.1798, 0.6767, 0.0646], ["Te", 0.8459, 0.3421, 0.9977], ["Te", 0.8459, 0.343, 0.1329], ["Mo", 0.3492, 0.0103, 0.0644], ["Te", 0.0123, 0.6767, 0.9974], ["Te", 0.0124, 0.6744, 0.1325], ["Mo", 0.1794, 0.1777, 0.065], ["Te", 0.8475, 0.8467, 0.9997], ["Te", 0.8465, 0.8426, 0.1338], ["Mo", 0.3465, 0.5097, 0.0649], ["Te", 0.0115, 0.1759, 0.9983], ["Te", 0.0145, 0.1785, 0.1339], ["Mo", 0.5134, 0.8428, 0.0652], ["Te", 0.1794, 0.5093, 0.9976], ["Te", 0.1801, 0.5104, 0.1323], ["Mo", 0.5121, 0.3419, 0.0652], ["Te", 0.1788, 0.0088, 0.9986], ["Te", 0.182, 0.0099, 0.1303], ["Mo", 0.6803, 0.677, 0.0655], ["Te", 0.3463, 0.3427, 0.9974], ["Te", 0.3464, 0.3435, 0.1324], ["Mo", 0.847, 0.0115, 0.067], ["Te", 0.5143, 0.6766, 0.9975], ["Te", 0.5129, 0.6756, 0.1325], ["Mo", 0.6791, 0.1766, 0.0655], ["Te", 0.3474, 0.8427, 0.9968], ["Te", 0.3465, 0.8431, 0.132], ["Mo", 0.8462, 0.5092, 0.0649], ["Te", 0.5141, 0.1768, 0.997], ["Te", 0.5129, 0.1773, 0.133], ["Mo", 0.0118, 0.8417, 0.0658], ["Te", 0.6786, 0.5087, 0.9983], ["Te", 0.6797, 0.5088, 0.132], ["Mo", 0.013, 0.3433, 0.0656], ["Te", 0.6808, 0.0099, 0.9985], ["Te", 0.6784, 0.0101, 0.1333], ["O", 0.5538, 0.8713, 0.7168], ["Si", 0.3215, 0.2524, 0.4406], ["Al", 0.1944, 0.6683, 0.6586], ["O", 0.3608, 0.7673, 0.3902], ["O", 0.0915, 0.7168, 0.3617], ["Al", 0.7876, 0.6825, 0.3052], ["Al", 0.4437, 0.4098, 0.6331], ["O", 0.6722, 0.5824, 0.7204], ["O", 0.4333, 0.644, 0.7615], ["Al", 0.0193, 0.4313, 0.5955], ["Al", 0.1069, 0.0881, 0.5035], ["Al", 0.3219, 0.5459, 0.6343], ["O", 0.7499, 0.0507, 0.6106], ["Al", 0.2166, 0.157, 0.3086], ["O", 0.7509, 0.6905, 0.9069], ["O", 0.197, 0.0061, 0.7946], ["O", 0.1703, 0.4572, 0.7352], ["Al", 0.6106, 0.3028, 0.5859], ["O", 0.868, 0.5849, 0.764], ["O", 0.858, 0.5789, 0.3156], ["O", 0.8459, 0.4205, 0.4823], ["O", 0.2231, 0.4863, 0.3944], ["Al", 0.9852, 0.6948, 0.7087], ["Al", 0.7106, 0.9683, 0.7157], ["O", 0.3235, 0.6656, 0.85], ["O", 0.2101, 0.2769, 0.4207], ["O", 0.3081, 0.0252, 0.5477], ["O", 0.6835, 0.4978, 0.4931], ["O", 0.7239, 0.4565, 0.6025], ["Si", 0.5025, 0.8336, 0.4135], ["Al", 0.1545, 0.9747, 0.6703], ["O", 0.7586, 0.7612, 0.449], ["O", 0.2438, 0.3153, 0.3246], ["Al", 0.6974, 0.5131, 0.6663], ["O", 0.9886, 0.8813, 0.4048], ["O", 0.6771, 0.3152, 0.8071], ["O", 0.8862, 0.3285, 0.6264], ["O", 0.7089, 0.6316, 0.2493], ["Si", 0.5662, 0.6609, 0.5879], ["O", 0.4605, 0.2948, 0.5838], ["O", 0.0051, 0.9167, 0.5092], ["O", 0.0307, 0.2955, 0.3614], ["Si", 0.2811, 0.9809, 0.8384], ["O", 0.7662, 0.1333, 0.7081], ["O", 0.4392, 0.0573, 0.4589], ["O", 0.1459, 0.0503, 0.249], ["Si", 0.7616, 0.4393, 0.3491], ["O", 0.4307, 0.0744, 0.8333], ["Al", 0.1649, 0.2815, 0.5923], ["O", 0.0573, 0.3212, 0.5599], ["Al", 0.7614, 0.1848, 0.6424], ["Si", 0.3053, 0.2941, 0.797], ["O", 0.5733, 0.9831, 0.406], ["O", 0.7423, 0.6917, 0.811], ["O", 0.2142, 0.874, 0.4282], ["O", 0.3825, 0.4796, 0.6804], ["Al", 0.9397, 0.1444, 0.3267], ["Si", 0.9638, 0.8678, 0.5696], ["O", 0.2844, 0.1015, 0.6455], ["O", 0.0882, 0.9039, 0.603], ["O", 0.5387, 0.6025, 0.5298], ["Si", 0.9885, 0.2588, 0.5045], ["Al", 0.2157, 0.7367, 0.4066], ["O", 0.7932, 0.9181, 0.6721], ["O", 0.1114, 0.2398, 0.6528], ["O", 0.1679, 0.8071, 0.5181], ["Al", 0.9559, 0.3603, 0.3161], ["O", 0.2046, 0.0162, 0.8825], ["O", 0.1389, 0.6136, 0.4534], ["Si", 0.6863, 0.7255, 0.8603], ["O", 0.1679, 0.5287, 0.6226], ["Al", 0.4104, 0.6011, 0.8276], ["O", 0.9847, 0.9958, 0.8377], ["Si", 0.5847, 0.2668, 0.6906], ["O", 0.8271, 0.3581, 0.3447], ["Al", 0.3175, 0.1509, 0.5841], ["O", 0.6195, 0.2084, 0.6396], ["Si", 0.8005, 0.5149, 0.4619], ["Si", 0.749, 0.2677, 0.4924], ["O", 0.3159, 0.4097, 0.5966], ["O", 0.1162, 0.6155, 0.8012], ["O", 0.9127, 0.9599, 0.5885], ["O", 0.5166, 0.1397, 0.3646], ["O", 0.0611, 0.0365, 0.702], ["Al", 0.0585, 0.6505, 0.5052], ["O", 0.4295, 0.2887, 0.8005], ["O", 0.4428, 0.6661, 0.6003], ["O", 0.0635, 0.7503, 0.2672], ["Si", 0.2533, 0.7241, 0.8174], ["O", 0.4143, 0.2644, 0.3962], ["O", 0.3411, 0.7954, 0.7675], ["O", 0.8336, 0.0039, 0.3564], ["Al", 0.3191, 0.4811, 0.7383], ["O", 0.2938, 0.541, 0.4903], ["Al", 0.2125, 0.8765, 0.5777], ["Al", 0.2886, 0.9808, 0.4813], ["O", 0.6534, 0.2444, 0.5365], ["O", 0.5378, 0.6372, 0.8639], ["Si", 0.4204, 0.7551, 0.7314], ["Al", 0.0767, 0.8978, 0.2789], ["Al", 0.9032, 0.923, 0.7189], ["O", 0.7023, 0.6655, 0.3584], ["O", 0.2337, 0.1028, 0.4641], ["O", 0.2371, 0.7909, 0.6193], ["O", 0.6264, 0.0506, 0.8701], ["O", 0.0636, 0.6027, 0.7001], ["Si", 0.5477, 0.0966, 0.4181], ["Al", 0.8817, 0.2194, 0.7575], ["O", 0.5225, 0.3741, 0.2242], ["Si", 0.1081, 0.1935, 0.7087], ["O", 0.4037, 0.3451, 0.4846], ["O", 0.8731, 0.6274, 0.6579], ["Al", 0.9338, 0.9458, 0.3545], ["O", 0.5882, 0.5617, 0.621], ["Si", 0.7813, 0.6552, 0.7597], ["O", 0.8057, 0.9462, 0.7612], ["Si", 0.7792, 0.9377, 0.6114], ["O", 0.7264, 0.8733, 0.8602], ["Al", 0.5176, 0.2135, 0.7962], ["O", 0.8301, 0.1324, 0.8169], ["O", 0.8967, 0.7836, 0.7339], ["O", 0.5113, 0.1676, 0.7327], ["O", 0.3796, 0.2026, 0.3022], ["Al", 0.072, 0.5115, 0.7513], ["Si", 0.4806, 0.2435, 0.3467], ["O", 0.6152, 0.3721, 0.3321], ["O", 0.9998, 0.1877, 0.7433], ["O", 0.9144, 0.2279, 0.2803], ["Si", 0.1814, 0.3433, 0.372], ["Al", 0.8442, 0.9912, 0.8246], ["Al", 0.4527, 0.6433, 0.4862], ["O", 0.9209, 0.8386, 0.3048], ["O", 0.6816, 0.8042, 0.587], ["O", 0.2475, 0.8374, 0.8473], ["O", 0.9295, 0.6593, 0.4708], ["O", 0.3372, 0.4408, 0.8035], ["O", 0.5321, 0.3601, 0.6717], ["O", 0.4912, 0.7934, 0.4721], ["Si", 0.0199, 0.6391, 0.3079], ["O", 0.0556, 0.0916, 0.3295], ["Al", 0.8738, 0.5871, 0.5944], ["O", 0.3335, 0.6784, 0.6833], ["O", 0.1951, 0.2063, 0.8359], ["O", 0.5277, 0.5837, 0.4381], ["O", 0.9158, 0.3771, 0.7621], ["O", 0.1767, 0.9739, 0.3306], ["O", 0.5872, 0.7826, 0.3865], ["O", 0.9926, 0.5576, 0.5629], ["O", 0.8418, 0.2146, 0.5078], ["O", 0.1177, 0.8395, 0.6997], ["Si", 0.1335, 0.0541, 0.8385], ["O", 0.0547, 0.3774, 0.4671], ["O", 0.0097, 0.1454, 0.4903], ["Si", 0.183, 0.501, 0.4512], ["O", 0.0423, 0.5235, 0.2998], ["O", 0.8803, 0.7189, 0.5633], ["O", 0.7243, 0.3865, 0.7051], ["Al", 0.9102, 0.8001, 0.4609], ["O", 0.6782, 0.2137, 0.4398], ["O", 0.7727, 0.5011, 0.4034], ["Si", 0.6481, 0.7009, 0.4064], ["Al", 0.5407, 0.4882, 0.4875], ["Al", 0.1201, 0.8762, 0.3808], ["O", 0.2436, 0.2685, 0.739], ["Al", 0.7907, 0.4136, 0.7663], ["O", 0.1855, 0.1654, 0.5595], ["H", 0.657, 0.6645, 0.2377], ["H", 0.5837, 0.4525, 0.2398], ["H", 0.4733, 0.3183, 0.2514], ["H", 0.1861, 0.0688, 0.2164], ["H", 0.6077, 0.9646, 0.8733], ["H", 0.5492, 0.0484, 0.8584], ["H", 0.831, 0.6992, 0.8984], ["H", 0.7552, 0.1228, 0.8363]]}, "structure_after_r2scan": {"lattice_angstrom": [[12.271, 0.0, 0.0], [-6.135, 10.627, 0.0], [0.0, 0.0, 26.648]], "sites_fractional": [["Mo", 0.2313, 0.7054, 0.0666], ["Te", 0.8968, 0.3564, 0.9965], ["Te", 0.8972, 0.357, 0.1376], ["Mo", 0.4145, 0.0235, 0.0671], ["Te", 0.0641, 0.6911, 0.9965], ["Te", 0.0649, 0.6888, 0.1371], ["Mo", 0.23, 0.2063, 0.0667], ["Te", 0.8988, 0.8587, 0.9982], ["Te", 0.8982, 0.8567, 0.1383], ["Mo", 0.4114, 0.5228, 0.0671], ["Te", 0.0623, 0.189, 0.9968], ["Te", 0.0645, 0.1921, 0.1377], ["Mo", 0.5496, 0.8429, 0.0677], ["Te", 0.2304, 0.523, 0.005], ["Te", 0.23, 0.5234, 0.1286], ["Mo", 0.5475, 0.3401, 0.0674], ["Te", 0.232, 0.0238, 0.0059], ["Te", 0.2327, 0.0251, 0.1273], ["Mo", 0.7317, 0.7048, 0.0677], ["Te", 0.3972, 0.357, 0.9965], ["Te", 0.3961, 0.3562, 0.1374], ["Mo", 0.9123, 0.0241, 0.0682], ["Te", 0.5647, 0.6911, 0.998], ["Te", 0.5635, 0.6896, 0.1372], ["Mo", 0.7305, 0.2056, 0.0672], ["Te", 0.399, 0.8571, 0.9965], ["Te", 0.3968, 0.8564, 0.1376], ["Mo", 0.9131, 0.5231, 0.0668], ["Te", 0.564, 0.1902, 0.9965], ["Te", 0.5642, 0.1901, 0.1378], ["Mo", 0.0497, 0.8418, 0.0677], ["Te", 0.7303, 0.522, 0.0061], ["Te", 0.7312, 0.5217, 0.1284], ["Mo", 0.0483, 0.3417, 0.0669], ["Te", 0.7312, 0.0239, 0.0059], ["Te", 0.7304, 0.0245, 0.1298], ["O", 0.5413, 0.8616, 0.7153], ["Si", 0.3109, 0.253, 0.4395], ["Al", 0.182, 0.6651, 0.6577], ["O", 0.3502, 0.7665, 0.3926], ["O", 0.0818, 0.7176, 0.362], ["Al", 0.7789, 0.6856, 0.3042], ["Al", 0.4309, 0.405, 0.6331], ["O", 0.6596, 0.5772, 0.7205], ["O", 0.4171, 0.6355, 0.7609], ["Al", 0.006, 0.4261, 0.5958], ["Al", 0.0958, 0.0857, 0.503], ["Al", 0.3088, 0.5412, 0.6347], ["O", 0.7374, 0.0465, 0.6105], ["Al", 0.2067, 0.1579, 0.3048], ["O", 0.7348, 0.6815, 0.9079], ["O", 0.1856, 0.0016, 0.7937], ["O", 0.1557, 0.4494, 0.7334], ["Al", 0.5989, 0.2989, 0.5855], ["O", 0.8551, 0.5791, 0.7633], ["O", 0.8483, 0.5803, 0.3158], ["O", 0.8371, 0.4222, 0.4812], ["O", 0.2143, 0.4858, 0.3935], ["Al", 0.9724, 0.6897, 0.7085], ["Al", 0.6975, 0.962, 0.7159], ["O", 0.3092, 0.6588, 0.8485], ["O", 0.1986, 0.2752, 0.4192], ["O", 0.2945, 0.0203, 0.5462], ["O", 0.6716, 0.4955, 0.4929], ["O", 0.711, 0.4522, 0.6025], ["Si", 0.4939, 0.8355, 0.4139], ["Al", 0.1433, 0.9703, 0.6703], ["O", 0.7493, 0.7638, 0.4497], ["O", 0.2337, 0.3155, 0.3233], ["Al", 0.6852, 0.5073, 0.6668], ["O", 0.9806, 0.8829, 0.4041], ["O", 0.6634, 0.3081, 0.8062], ["O", 0.8732, 0.3223, 0.6265], ["O", 0.6979, 0.6293, 0.2499], ["Si", 0.5538, 0.6567, 0.5881], ["O", 0.4482, 0.2894, 0.5834], ["O", 0.9947, 0.9146, 0.5089], ["O", 0.0204, 0.2953, 0.3612], ["Si", 0.2669, 0.9746, 0.8384], ["O", 0.7513, 0.1271, 0.7084], ["O", 0.4317, 0.0623, 0.4577], ["O", 0.1416, 0.0499, 0.2462], ["Si", 0.7514, 0.4415, 0.3487], ["O", 0.4163, 0.0689, 0.8335], ["Al", 0.1529, 0.2772, 0.5918], ["O", 0.0453, 0.317, 0.5599], ["Al", 0.7479, 0.1793, 0.6429], ["Si", 0.2919, 0.2876, 0.7972], ["O", 0.5627, 0.9843, 0.4051], ["O", 0.7331, 0.688, 0.8114], ["O", 0.2048, 0.876, 0.4281], ["O", 0.3696, 0.4741, 0.6803], ["Al", 0.9274, 0.1434, 0.3264], ["Si", 0.9523, 0.8646, 0.5691], ["O", 0.2732, 0.0961, 0.6449], ["O", 0.0769, 0.9009, 0.6025], ["O", 0.5286, 0.602, 0.5295], ["Si", 0.9788, 0.2574, 0.5039], ["Al", 0.2043, 0.7369, 0.4071], ["O", 0.7849, 0.9169, 0.6724], ["O", 0.0997, 0.2345, 0.6522], ["O", 0.151, 0.798, 0.5179], ["Al", 0.9427, 0.3598, 0.316], ["O", 0.1874, 0.0067, 0.8818], ["O", 0.1262, 0.6107, 0.4525], ["Si", 0.6742, 0.7185, 0.8613], ["O", 0.1553, 0.5243, 0.6219], ["Al", 0.3965, 0.594, 0.8275], ["O", 0.9711, 0.989, 0.8343], ["Si", 0.5713, 0.261, 0.6905], ["O", 0.8163, 0.3593, 0.3461], ["Al", 0.3053, 0.1457, 0.5836], ["O", 0.6069, 0.2037, 0.6391], ["Si", 0.7894, 0.5156, 0.4613], ["Si", 0.7402, 0.2691, 0.4911], ["O", 0.3036, 0.405, 0.5964], ["O", 0.1033, 0.6104, 0.7991], ["O", 0.9005, 0.9564, 0.5876], ["O", 0.5076, 0.1417, 0.3632], ["O", 0.0497, 0.0317, 0.7018], ["Al", 0.043, 0.6431, 0.5048], ["O", 0.417, 0.2835, 0.7987], ["O", 0.4295, 0.6604, 0.6002], ["O", 0.0552, 0.7505, 0.2676], ["Si", 0.2403, 0.7184, 0.8165], ["O", 0.4054, 0.2649, 0.3961], ["O", 0.329, 0.7903, 0.7666], ["O", 0.827, 0.0044, 0.3583], ["Al", 0.3036, 0.4717, 0.7382], ["O", 0.2862, 0.5444, 0.489], ["Al", 0.1989, 0.8705, 0.576], ["Al", 0.2812, 0.9863, 0.4794], ["O", 0.6447, 0.2448, 0.5355], ["O", 0.5255, 0.6294, 0.862], ["Si", 0.4069, 0.7477, 0.7309], ["Al", 0.0689, 0.8987, 0.2765], ["Al", 0.892, 0.9198, 0.7204], ["O", 0.6984, 0.6718, 0.3588], ["O", 0.2234, 0.1035, 0.4634], ["O", 0.2262, 0.7872, 0.618], ["O", 0.6169, 0.0479, 0.8706], ["O", 0.0505, 0.597, 0.6989], ["Si", 0.5394, 0.0995, 0.4165], ["Al", 0.8675, 0.213, 0.758], ["O", 0.5806, 0.3695, 0.2268], ["Si", 0.0947, 0.188, 0.7083], ["O", 0.3914, 0.3463, 0.4837], ["O", 0.8602, 0.6216, 0.6578], ["Al", 0.9272, 0.9474, 0.3529], ["O", 0.575, 0.5567, 0.6209], ["Si", 0.7689, 0.6505, 0.7599], ["O", 0.7902, 0.9387, 0.7615], ["Si", 0.7681, 0.9344, 0.6119], ["O", 0.7129, 0.8659, 0.8607], ["Al", 0.5035, 0.2063, 0.7963], ["O", 0.8161, 0.1259, 0.8167], ["O", 0.884, 0.7783, 0.7332], ["O", 0.4979, 0.161, 0.7322], ["O", 0.3702, 0.2049, 0.3014], ["Al", 0.0586, 0.5049, 0.7499], ["Si", 0.4706, 0.2456, 0.3456], ["O", 0.6046, 0.3759, 0.3336], ["O", 0.9838, 0.1794, 0.742], ["O", 0.8981, 0.226, 0.2815], ["Si", 0.1709, 0.3428, 0.3705], ["Al", 0.829, 0.9839, 0.8252], ["Al", 0.4455, 0.6461, 0.4858], ["O", 0.9134, 0.8398, 0.304], ["O", 0.6695, 0.7998, 0.5884], ["O", 0.2337, 0.831, 0.8459], ["O", 0.9178, 0.659, 0.4704], ["O", 0.322, 0.4335, 0.8033], ["O", 0.5197, 0.3551, 0.6714], ["O", 0.4876, 0.7976, 0.4727], ["Si", 0.0098, 0.6391, 0.3079], ["O", 0.0448, 0.0929, 0.3258], ["Al", 0.8605, 0.5829, 0.5943], ["O", 0.3196, 0.6722, 0.6826], ["O", 0.1817, 0.1993, 0.8355], ["O", 0.5199, 0.5862, 0.4379], ["O", 0.9028, 0.3712, 0.7612], ["O", 0.1659, 0.9753, 0.3297], ["O", 0.5775, 0.7842, 0.3864], ["O", 0.9779, 0.5508, 0.5629], ["O", 0.8328, 0.2158, 0.5063], ["O", 0.1049, 0.8335, 0.6987], ["Si", 0.1194, 0.0467, 0.8379], ["O", 0.048, 0.3771, 0.4672], ["O", 0.9988, 0.1431, 0.4898], ["Si", 0.1742, 0.5013, 0.4501], ["O", 0.0317, 0.523, 0.3013], ["O", 0.868, 0.7156, 0.5637], ["O", 0.7112, 0.3809, 0.7049], ["Al", 0.9013, 0.8008, 0.4596], ["O", 0.6699, 0.2159, 0.4385], ["O", 0.7619, 0.5038, 0.4031], ["Si", 0.6406, 0.7045, 0.4062], ["Al", 0.53, 0.4882, 0.4869], ["Al", 0.1117, 0.8776, 0.3797], ["O", 0.2298, 0.264, 0.7387], ["Al", 0.7779, 0.4078, 0.7662], ["O", 0.1739, 0.1613, 0.5591], ["H", 0.655, 0.665, 0.2322], ["H", 0.6121, 0.4561, 0.2373], ["H", 0.5057, 0.3191, 0.2464], ["H", 0.1842, 0.0642, 0.2137], ["H", 0.5974, 0.9634, 0.8791], ["H", 0.5381, 0.0444, 0.8611], ["H", 0.8172, 0.6926, 0.9026], ["H", 0.7417, 0.1161, 0.8369]]}, "definitions": "The barrier for holes is the channel's valence edge less the insulator's, and that for electrons is the insulator's conduction edge less the channel's. By our own rule, the glass's valence edge passes over one filled level for every 20 anions, which in oxides usually puts it 0.2 to 0.7 eV under the highest, and with nitrogen can put it further. Its conduction edge passes over up to as many empty levels that are spread over fewer than ten atoms.", "run_times": ["r²SCAN and HSE06 on the channel in our DFT code, 2 runs (3 to 12 atoms): 17 to 235 s each on 16 vCPUs (AMD EPYC, Intel Xeon).", "melt, quench and vibrations of the glass with PET-MAD, 6 runs (116 atoms): 2,317 to 2,415 s each on 4 vCPUs (AMD EPYC).", "r²SCAN relaxation of the glass in our DFT code, 6 runs (116 atoms): 118 to 211 s each on 16 vCPUs (AMD EPYC, Intel Xeon).", "levels of the glass in our DFT code, once with HSE06 and twice with dielectric-dependent PBE0, 6 runs (116 atoms): 167 to 314 s each on 16 vCPUs (AMD EPYC, Intel Xeon).", "melt and quench of the film with PET-MAD, 16 runs (174 atoms): 2,805 to 3,688 s each on 4 vCPUs (AMD EPYC).", "relaxation of the sheet on the film with PET-MAD and D3, 16 runs (210 atoms): 420 to 1,103 s each on 4 vCPUs (AMD EPYC, Intel Xeon).", "r²SCAN+rVV10 relaxation of the stack in our DFT code, 16 runs (210 atoms): 87 to 347 s each on 16 vCPUs (AMD EPYC, Intel Xeon)."]}